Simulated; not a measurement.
{"formula": "Nd3Ru2Ge2", "space_group": "Pbcm", "property": "electric field gradients and quadrupole couplings", "method": {"name": "r²SCAN", "program": "our DFT code", "known_error": "In our tests on 74 crystals, 83 quadrupole couplings of various elements lay typically 10% from the measured ones, and within 25% four times in five, though small ones can be far off."}, "notes": ["The gradients are for atoms at rest. Vzz is the tensor's principal value of largest size. A coupling is the size of eQVzz/h, for the isotope's tabulated quadrupole moment Q (Stone, IAEA, INDC(NDS)-0833, 2021). A site's number counts its element's sites in the structure's order.", "In our tests on five metals of lanthanides with 4f in the core, each relaxed in both codes, our DFT code's and VASP's gradients at atoms other than the lanthanide and Pt differed by up to a quarter, and small ones and their asymmetries by more.", "Any hyperfine field from the 4f moments of Nd is left out.", "The remaining notes are on the crystal's structure and ground state.", "Nd is calculated as trivalent, with its 4f electrons held in the core, so their moment and levels are left out. Its PAW file is pslibrary's, regenerated with an added f projector that was set by agreement with VASP."], "caution": "Some of these results are doubtful; see the notes after them.", "structure": {"cell": {"a": 5.721, "b": 7.938, "c": 13.681}, "sites": [["Nd", "4d", 0.1283, 0.2364, 0.25], ["Nd", "8e", 0.349, 0.5966, 0.0986], ["Ru", "8e", 0.147, 0.53, 0.5898], ["Ge", "4c", 0.1133, 0.25, 0], ["Ge", "4d", 0.3625, 0.8884, 0.25]], "relaxed_in": "r²SCAN", "starting_structure": "a calculated one from the Materials Project"}, "values": {"sites": {"Nd1": {"Vzz_1e21_V_per_m2": null}, "Nd2": {"Vzz_1e21_V_per_m2": null}, "Ru": {"Vzz_1e21_V_per_m2": 15.5, "asymmetry": 0.45, "isotope": "101Ru", "quadrupole_coupling_size_MHz": 172, "highest_NQR_line_MHz": 49.8}, "Ge1": {"Vzz_1e21_V_per_m2": -6.74, "asymmetry": 0.31, "Vzz_axis": "at 15° to its shortest bond (to Ru)", "isotope": "73Ge", "quadrupole_coupling_size_MHz": 31.9, "highest_NQR_line_MHz": 5.28}, "Ge2": {"Vzz_1e21_V_per_m2": 3.96, "asymmetry": 0.45, "Vzz_axis": "at 89° to its shortest bond (to Ru)", "isotope": "73Ge", "quadrupole_coupling_size_MHz": 18.8, "highest_NQR_line_MHz": 3.08}}}, "ground_state": {"method": "r²SCAN", "program": "our DFT code", "energy_above_hull_meV_per_atom": 0, "magnetic_order_without_4f_moments": "none"}, "notes_on_the_results": {"notes": ["In 10²¹ V/m², Vzz comes out as +10.5 (asymmetry 0.67) at Nd1 and +15.3 (asymmetry 0.90) at Nd2. That isn't given as a value, since the 4f electrons are frozen as a round shell, which leaves out their own gradient.", "By Löwdin's projections, Ge1's p orbital along the axis of Vzz holds 1.01 electrons, and the two across it 0.98 each on average; Ge2's p orbital along the axis of Vzz holds 1.02 electrons, and the two across it 1.07 each on average. These counts move charge from anions to cations, so they compare only between sites with like neighbours, and to about 0.03 electron. In our tests an imbalance of under 0.2 electron followed the gradient poorly.", "At Ru, a coarser mesh of k-points may change the gradient by up to a quarter, or by 0.04 × 10²¹ V/m² where it is small.", "Where the asymmetry is near 1, Vzz's sign and axis say little."]}, "run_times": {"this_property": ["Our DFT code, r²SCAN single point with electric field gradients, 2 runs (28 atoms): 33 s (108 k-points) and 43 s (168 k-points) on 16 vCPUs (AMD EPYC).", "Our DFT code, r²SCAN single point (28 atoms, 140 k-points): 53 s on 16 vCPUs (AMD EPYC).", "Together these used 34 vCPU-minutes."]}}